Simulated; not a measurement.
{"material": "amorphous SiO₂/largely crystalline HfO₂ with an oxide layer of 50% Dy and 50% Gd, at 3.6×10¹⁴ cations/cm²", "family": "thinner and thicker dipole layers between amorphous silica and largely crystalline hafnia", "design": {"dopant": "Dy", "codopant": "Gd", "share": 50, "cations": 4}, "added_cations_1e14_per_cm2": {"Dy": 1.81, "Gd": 1.81}, "method": "Learned potentials made this structure. NEP89 quenched the two films, and PET-MAD relaxed them, and then, with every mass set to 25 u, melted the middle of the stack at 5000 K, held it at 3200 K for 4.5 ps, cooled it to 1400 K in 9 ps and then to 100 K, and relaxed it. r²SCAN in VASP at 420 eV (PAW, Γ point, dipole correction) then relaxed it for up to 12 steps, towards 0.12 eV/Å. Atoms tagged 0 stayed where the potentials put them, and those tagged 2 moved as one body. A threshold shift is the vacuum step of a blank, which is the same stack with a layer of HfO₂, less this stack's. The learned potential is poor for open 4f shells, so it melted Y in place of Dy, and only the DFT relaxation tells the two apart. There Dy is trivalent, with its 4f electrons held in the core, so their levels are left out of the gap. The learned potential is poor for open 4f shells, so it melted Y in place of Gd, and only the DFT relaxation tells the two apart. There Gd is trivalent, with its 4f electrons held in the core, so their levels are left out of the gap. Our DFT code has no PAW file of Eu, Gd or Yb with 4f in the core, so VASP calculated these cells. The undoped ones are our DFT code's. The blank's layer has as many cations as this one. What HSE06 adds to the blank is taken from a blank with eight. No cell was tested for whether bonds still join the silica to the hafnia.", "check_against_measurements": "At this dose the method failed its check. With La, Al and Y, mean shifts from the blank were 0.165 V off, where predicting no shift gives 0.166, though the three came out in the measured order. From the stack with no layer, which wasn't the check's zero, they were 0.05 V off. The measured values were interpolated or scaled from other doses, and the other elements and quantities are unchecked at this one. Measured with Dy alone, in other stacks: about −0.25 V from a 1 nm cap, of which an unknown share reached the interface (Van Elshocht et al., Journal of Vacuum Science and Technology B 27, 209, 2009). Measured with Gd alone, in other stacks: about −0.35 V from a cap of unknown dose, though +0.11 V without the gate's silicon overlayer (Caraveo-Frescas et al., Applied Physics Letters, 2012).", "limits": "There is no silicon channel, gate metal or fixed charge, and the layer was put at the interface by hand. The potentials have no explicit long-range electrostatics. PET-MAD's energies favour large dipoles more than r²SCAN's do, so it probably exaggerates differences between layers. The slab's free faces can set its gap. The melt's height is fixed by an assumed volume for each oxide, which the added thickness mostly repeats.", "note": "This is one small glass. Its step scatters from glass to glass by 0.6 to 1.2 V, depending on the layer, so only the mean of many is a prediction. A state's shares are of its weight inside VASP's PAW spheres, and another division would give other shares.", "caution": "Some of these results are doubtful; see the notes after them.", "zero_of_the_shifts": "The blank only adds HfO₂ to HfO₂, which should shift nothing, yet its vacuum step lies 0.21 ± 0.05 V from that of the stack with no layer, for an unknown cause. So the zero of these shifts is unsure by about that much, and those from the blank were mostly more negative than the measured ones.", "threshold_shift_of_all_cells_V": {"mean": -0.305, "standard_error": 0.072, "cells": 127, "mean_from_the_stack_with_no_layer": -0.09}, "r2SCAN": {"vacuum_step_hafnia_less_silica_eV": -0.844, "slab_gap_eV": 3.828, "highest_filled_state_shares": {"Si": 0.0, "O": 0.92, "Hf": 0.07, "Gd": 0.0, "Dy": 0.0}, "lowest_empty_state_shares": {"Si": 0.0, "O": 0.15, "Hf": 0.85, "Gd": 0.0, "Dy": 0.0}, "threshold_shift_V": -0.477, "largest_force_left_eV_per_angstrom": 0.286, "dopants": {"Dy": {"effective_coordination_number": 5.56, "oxygen_bond_angstrom": 2.233, "share_of_its_oxygens_on_Si": 0.42, "share_of_its_oxygens_on_Hf": 0.75}, "Gd": {"effective_coordination_number": 4.76, "oxygen_bond_angstrom": 2.237, "share_of_its_oxygens_on_Si": 0.73, "share_of_its_oxygens_on_Hf": 0.45}}, "Si_O_Si_bridges": 42, "oxygens_on_one_Si": 12, "O_O_bonds": 0}, "structure_from_the_learned_potentials": {"cell_angstrom": [10.5, 10.5, 28.0], "elements": "Si Si O O O O Si Si O Si Si Si O O Si O O O O O Si Si Si O Si Si O O Si Si O Si O O O O O Si Si O O O O O O O O O O O Si O Si O O O Si O O O Si O O O O O O O O Si Si O O O O O Hf Hf Hf O O O Hf O O O O O Hf O Hf O Hf O O O O Hf O O Hf O Hf Hf Hf O O Hf Hf O Hf O O O O O Hf O O O O O Hf Hf Hf O Hf O Hf O O O O O O Hf O O O O O Hf O Hf Gd Dy O O O Dy O O Gd O", "tags": "1110111010001000001010101001111100010000111001100100101001011110011001011121111112121222212121211222122211121122221211122121211222111122222211211111111111", "positions_angstrom": [[0.848, 1.572, 13.885], [8.006, 1.117, 9.175], [1.893, 5.71, 9.584], [2.651, 1.291, 7.239], [0.39, 0.24, 14.658], [7.377, 8.603, 12.961], [2.679, 10.269, 12.524], [8.625, 1.405, 6.13], [5.954, 6.801, 11.851], [2.862, 2.906, 7.17], [1.826, 6.92, 8.523], [10.411, 3.842, 6.08], [2.169, 9.106, 13.487], [6.499, 3.457, 7.403], [7.624, 4.631, 7.447], [4.256, 3.054, 6.248], [7.015, 5.874, 6.624], [8.949, 10.359, 5.707], [4.007, 8.059, 10.526], [7.37, 8.236, 5.582], [7.311, 1.452, 13.998], [3.783, 0.12, 7.277], [3.084, 4.63, 9.84], [3.461, 9.398, 6.246], [7.431, 7.577, 11.753], [7.291, 8.768, 8.788], [8.755, 1.414, 7.773], [4.284, 1.63, 14.805], [4.687, 0.197, 14.293], [7.475, 3.858, 10.27], [6.323, 0.211, 14.325], [2.662, 4.791, 12.663], [2.096, 7.242, 5.377], [6.136, 8.044, 7.898], [7.091, 1.838, 5.644], [7.424, 4.248, 17.146], [9.135, 4.276, 6.993], [0.604, 6.722, 5.864], [6.324, 7.329, 6.434], [3.176, 3.6, 8.628], [9.317, 4.396, 14.543], [10.227, 2.107, 12.744], [7.097, 2.381, 9.66], [7.843, 4.937, 9.011], [9.776, 2.42, 5.498], [7.482, 8.115, 10.219], [1.657, 8.336, 9.27], [1.421, 3.504, 6.663], [3.222, 7.095, 7.7], [6.666, 4.232, 11.589], [3.409, 7.758, 6.221], [8.639, 8.682, 7.829], [4.525, 6.666, 11.137], [4.869, 7.239, 5.713], [2.082, 1.216, 12.924], [10.0, 7.893, 5.599], [8.78, 8.806, 6.18], [2.375, 10.095, 10.959], [7.026, 10.352, 9.036], [4.46, 5.495, 9.994], [9.073, 1.848, 11.638], [3.599, 6.121, 12.37], [8.99, 3.382, 10.952], [5.224, 0.85, 7.052], [3.758, 9.966, 8.738], [7.737, 1.431, 12.444], [2.724, 3.93, 11.256], [0.204, 5.249, 5.243], [0.657, 6.54, 7.481], [2.97, 9.114, 9.852], [5.748, 2.313, 6.531], [9.159, 0.887, 10.344], [2.228, 4.406, 16.88], [1.876, 6.885, 15.182], [7.952, 2.604, 22.751], [8.509, 1.216, 15.036], [4.614, 8.179, 18.613], [8.767, 4.862, 18.686], [0.897, 7.946, 18.37], [0.499, 8.852, 16.558], [9.043, 10.014, 18.223], [2.702, 6.109, 22.745], [7.839, 8.238, 18.081], [10.394, 2.607, 22.694], [8.108, 8.864, 16.118], [7.954, 6.103, 22.746], [2.695, 9.608, 22.749], [10.348, 7.86, 20.737], [9.098, 7.856, 22.324], [9.501, 6.994, 18.243], [6.512, 9.604, 21.224], [1.076, 2.311, 19.144], [9.099, 0.853, 22.326], [5.952, 7.681, 17.119], [7.625, 4.35, 20.934], [3.984, 9.98, 18.808], [6.468, 9.217, 19.126], [3.846, 0.855, 22.324], [5.098, 0.854, 20.739], [7.627, 0.852, 20.938], [9.594, 10.277, 16.14], [5.098, 7.853, 20.737], [3.846, 7.857, 22.321], [3.848, 4.356, 22.326], [3.178, 2.752, 16.001], [3.632, 2.707, 18.271], [6.208, 6.11, 15.008], [1.262, 6.109, 21.218], [2.69, 0.902, 18.591], [7.122, 6.125, 18.908], [6.512, 6.103, 21.223], [7.626, 7.855, 20.936], [5.098, 4.354, 20.741], [10.349, 0.855, 20.738], [1.217, 9.789, 19.132], [10.395, 6.108, 22.691], [2.262, 8.69, 15.468], [8.469, 2.842, 19.107], [9.919, 4.421, 17.126], [2.376, 7.859, 20.93], [2.377, 0.858, 20.932], [9.867, 1.68, 16.918], [6.511, 2.601, 21.224], [8.694, 3.198, 15.962], [1.259, 9.608, 21.219], [2.46, 0.92, 16.677], [9.705, 1.381, 18.874], [10.39, 9.608, 22.693], [1.263, 2.607, 21.221], [2.701, 2.608, 22.75], [1.5, 6.064, 19.125], [1.259, 2.784, 14.893], [4.366, 5.921, 18.381], [6.93, 2.953, 14.479], [5.137, 9.604, 22.692], [9.099, 4.352, 22.321], [5.143, 2.604, 22.698], [5.144, 6.108, 22.697], [7.947, 9.604, 22.757], [2.377, 4.357, 20.934], [4.806, 4.075, 16.122], [2.936, 4.605, 18.669], [10.349, 4.353, 20.736], [5.849, 5.495, 16.95], [5.592, 4.51, 13.689], [6.424, 8.305, 14.844], [8.642, 6.552, 11.933], [4.342, 9.359, 15.177], [3.425, 4.08, 13.883], [0.844, 5.056, 15.39], [2.786, 8.039, 17.525], [1.145, 5.14, 13.035], [9.612, 4.859, 12.477], [4.292, 10.428, 12.744]]}, "structure_after_r2SCAN": {"cell_angstrom": [10.5, 10.5, 28.0], "elements": "Si Si O O O O Si Si O Si Si Si O O Si O O O O O Si Si Si O Si Si O O Si Si O Si O O O O O Si Si O O O O O O O O O O O Si O Si O O O Si O O O Si O O O O O O O O Si Si O O O O O Hf Hf Hf O O O Hf O O O O O Hf O Hf O Hf O O O O Hf O O Hf O Hf Hf Hf O O Hf Hf O Hf O O O O O Hf O O O O O Hf Hf Hf O Hf O Hf O O O O O O Hf O O O O O Hf O Hf Gd Dy O O O Dy O O Gd O", "tags": "1110111010001000001010101001111100010000111001100100101001011110011001011121111112121222212121211222122211121122221211122121211222111122222211211111111111", "positions_angstrom": [[1.146, 1.91, 13.672], [8.028, 1.119, 9.193], [1.927, 5.707, 9.58], [2.651, 1.291, 7.239], [0.36, 0.721, 14.376], [7.673, 8.636, 12.881], [2.908, 10.387, 12.552], [8.625, 1.405, 6.13], [6.13, 6.852, 11.785], [2.862, 2.906, 7.17], [1.826, 6.92, 8.523], [10.411, 3.842, 6.08], [2.397, 9.393, 13.691], [6.499, 3.457, 7.403], [7.624, 4.631, 7.447], [4.256, 3.054, 6.248], [7.015, 5.874, 6.624], [8.949, 10.359, 5.707], [4.138, 8.093, 10.465], [7.37, 8.236, 5.582], [7.632, 1.702, 14.147], [3.783, 0.12, 7.277], [3.164, 4.666, 9.817], [3.461, 9.398, 6.246], [7.629, 7.576, 11.71], [7.291, 8.768, 8.788], [8.755, 1.414, 7.773], [4.633, 1.781, 14.64], [5.039, 0.336, 14.163], [7.507, 3.876, 10.263], [6.668, 0.394, 14.174], [2.93, 4.909, 12.649], [2.096, 7.242, 5.377], [6.136, 8.044, 7.898], [7.091, 1.838, 5.644], [7.803, 4.67, 17.217], [9.135, 4.276, 6.993], [0.604, 6.722, 5.864], [6.324, 7.329, 6.434], [3.176, 3.6, 8.628], [9.672, 4.492, 14.534], [10.678, 2.47, 12.396], [7.134, 2.382, 9.68], [7.843, 4.937, 9.011], [9.776, 2.42, 5.498], [7.629, 8.101, 10.177], [1.693, 8.322, 9.31], [1.421, 3.504, 6.663], [3.222, 7.095, 7.7], [6.626, 4.252, 11.516], [3.409, 7.758, 6.221], [8.639, 8.682, 7.829], [4.711, 6.716, 11.043], [4.869, 7.239, 5.713], [2.399, 1.392, 12.822], [10.0, 7.893, 5.599], [8.78, 8.806, 6.18], [2.462, 10.034, 11.045], [7.026, 10.352, 9.036], [4.538, 5.55, 9.9], [9.346, 1.995, 11.564], [3.85, 6.214, 12.323], [9.039, 3.49, 10.889], [5.224, 0.85, 7.052], [3.758, 9.966, 8.738], [8.282, 1.583, 12.68], [2.859, 4.017, 11.269], [0.204, 5.249, 5.243], [0.657, 6.54, 7.481], [3.018, 9.107, 9.874], [5.748, 2.313, 6.531], [9.234, 0.958, 10.322], [2.626, 4.559, 16.812], [2.505, 6.949, 15.257], [8.571, 3.13, 22.662], [8.534, 1.467, 15.465], [5.157, 8.64, 18.575], [9.237, 5.313, 18.671], [1.372, 8.443, 18.386], [1.063, 9.229, 16.47], [9.694, 10.383, 18.191], [3.321, 6.634, 22.656], [8.366, 8.625, 18.087], [11.012, 3.132, 22.605], [8.673, 9.153, 16.11], [8.573, 6.628, 22.657], [3.314, 10.133, 22.659], [10.966, 8.385, 20.648], [9.717, 8.381, 22.235], [10.031, 7.391, 18.236], [7.13, 10.129, 21.134], [1.671, 2.842, 19.07], [9.718, 1.378, 22.237], [6.474, 8.058, 17.12], [8.243, 4.876, 20.845], [4.6, 10.454, 18.612], [7.049, 9.709, 19.05], [4.464, 1.38, 22.235], [5.716, 1.379, 20.65], [8.246, 1.377, 20.849], [10.075, 10.622, 16.105], [5.717, 8.378, 20.648], [4.464, 8.382, 22.232], [4.467, 4.881, 22.236], [3.603, 3.124, 15.677], [4.298, 3.223, 18.615], [6.631, 6.456, 14.99], [1.881, 6.634, 21.129], [3.365, 1.458, 18.586], [7.654, 6.638, 18.94], [7.131, 6.628, 21.134], [8.244, 8.381, 20.847], [5.716, 4.88, 20.652], [10.968, 1.38, 20.649], [1.828, 10.312, 19.07], [11.013, 6.633, 22.602], [2.837, 8.752, 15.544], [9.091, 3.251, 18.993], [10.285, 4.813, 17.078], [2.994, 8.385, 20.84], [2.996, 1.384, 20.843], [10.414, 2.074, 16.798], [7.13, 3.126, 21.135], [9.003, 3.489, 16.068], [1.878, 10.134, 21.13], [2.969, 1.54, 16.706], [10.375, 1.82, 18.759], [11.008, 10.134, 22.604], [1.881, 3.133, 21.132], [3.319, 3.133, 22.66], [2.028, 6.572, 19.059], [1.66, 3.088, 14.666], [4.803, 6.316, 18.275], [7.256, 3.241, 14.45], [5.755, 10.129, 22.602], [9.718, 4.878, 22.232], [5.761, 3.129, 22.608], [5.763, 6.633, 22.608], [8.566, 10.13, 22.667], [2.995, 4.883, 20.845], [5.205, 4.427, 16.022], [3.375, 4.978, 18.569], [10.967, 4.879, 20.646], [6.235, 5.854, 16.887], [5.961, 4.86, 13.601], [6.952, 8.619, 14.883], [8.739, 6.44, 11.888], [4.787, 9.521, 15.117], [3.806, 4.201, 13.792], [1.177, 5.297, 15.422], [3.292, 8.453, 17.57], [1.477, 5.409, 13.089], [9.999, 4.885, 12.426], [4.538, 10.482, 12.662]]}, "notes_on_the_results": {"known_limit": "Where our DFT code holds a lanthanide's 4f shell in the core, it uses pslibrary's PAW files with an added f projector. That projector was set by agreement with VASP, so a repeat in VASP isn't wholly independent. "}, "run_times": ["melt and quench of 2 cells with the learned potential PET-MAD, 64 runs (154 atoms): 1,922 to 4,210 s each on 4 vCPUs (AMD EPYC, Intel Xeon).", "r²SCAN relaxation in VASP, 128 runs (154 atoms): 624 to 10,352 s each on 16 vCPUs (AMD EPYC, Intel Xeon).", "HSE06 single point in VASP, 4 runs (154 atoms): 999 to 1,909 s each on 16 vCPUs (AMD EPYC, Intel Xeon)."]}